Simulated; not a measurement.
{"formula": "Y5ScN6", "space_group": "C2/m", "property": "shifts of the vibrations at Γ with pressure", "method": {"name": "harmonic modes at Γ, from force constants by perturbation theory in r²SCAN, in cells with 2% less and more volume, with the shape and atoms relaxed", "program": "The DFT code, with our own scripts for the modes and their slopes", "known_error": "In our tests on 14 insulators without moments, half of 62 measured slopes, all under 10 cm⁻¹ per GPa, were met within 0.4, and nine in ten within 1.1."}, "notes": ["A Grüneisen parameter is −d ln ν/d ln V, and a slope is that times the frequency over the bulk modulus, both at zero pressure and 0 K.", "In our tests, two codes' Grüneisen parameters differed by up to 0.15 for lines above 170 cm⁻¹, and mostly by up to 0.4 for those from 90 to 150, and none under 90 was compared. For a line near 90 cm⁻¹ that pressure softens fast, they were −5.9 and −4.4.", "Polar modes are taken at their transverse frequencies.", "The cell's angles change too, so the axes' changes needn't add up to the volume's."], "values": {"highest_mode_slope_cm-1_per_GPa": 3.8, "highest_mode_gruneisen_parameter": 1.14, "least_gruneisen_parameter_of_modes_from_50_cm-1": 0.98, "modes": [{"frequency_cm-1": 117, "symmetry": "Bu", "allowed_in": "infrared", "gruneisen_parameter": 10.6, "slope_cm-1_per_GPa": 7.1, "kinetic_energy_and_motion": "N 47%, Sc 40%; stretches Sc–N"}, {"frequency_cm-1": 139, "symmetry": "Au", "allowed_in": "infrared", "gruneisen_parameter": 4.2, "slope_cm-1_per_GPa": 3.3, "kinetic_energy_and_motion": "Y 59%, Sc 25%, N 15%"}, {"frequency_cm-1": 140, "symmetry": "Bu", "allowed_in": "infrared", "gruneisen_parameter": 3.4, "slope_cm-1_per_GPa": 2.7, "kinetic_energy_and_motion": "Y 76%, Sc 16%"}, {"frequency_cm-1": 155, "symmetry": "Bg", "allowed_in": "Raman", "gruneisen_parameter": 2.6, "slope_cm-1_per_GPa": 2.3, "kinetic_energy_and_motion": "Y 98%"}, {"frequency_cm-1": 155, "symmetry": "Au", "allowed_in": "infrared", "gruneisen_parameter": 4.8, "slope_cm-1_per_GPa": 4.3, "kinetic_energy_and_motion": "Y 49%, N 43%"}, {"frequency_cm-1": 160, "symmetry": "Bu", "allowed_in": "infrared", "gruneisen_parameter": 5.1, "slope_cm-1_per_GPa": 4.7, "kinetic_energy_and_motion": "N 43%, Y 40%, Sc 17%"}, {"frequency_cm-1": 165, "symmetry": "Bu", "allowed_in": "infrared", "gruneisen_parameter": 2.3, "slope_cm-1_per_GPa": 2.2, "kinetic_energy_and_motion": "Y 85%"}, {"frequency_cm-1": 179, "symmetry": "Bg", "allowed_in": "Raman", "gruneisen_parameter": 1.87, "slope_cm-1_per_GPa": 1.9, "kinetic_energy_and_motion": "Y 100%"}, {"frequency_cm-1": 199, "symmetry": "Ag", "allowed_in": "Raman", "gruneisen_parameter": 1.97, "slope_cm-1_per_GPa": 2.2, "kinetic_energy_and_motion": "Y 99%"}, {"frequency_cm-1": 200, "symmetry": "Bu", "allowed_in": "infrared", "gruneisen_parameter": 2.04, "slope_cm-1_per_GPa": 2.4, "kinetic_energy_and_motion": "Y 45%, N 38%, Sc 17%"}, {"frequency_cm-1": 221, "symmetry": "Bg", "allowed_in": "Raman", "gruneisen_parameter": 1.85, "slope_cm-1_per_GPa": 2.3, "kinetic_energy_and_motion": "Y 100%"}, {"frequency_cm-1": 221, "symmetry": "Au", "allowed_in": "infrared", "gruneisen_parameter": 2.08, "slope_cm-1_per_GPa": 2.6, "kinetic_energy_and_motion": "Y 57%, N 30%"}, {"frequency_cm-1": 235, "symmetry": "Bu", "allowed_in": "infrared", "gruneisen_parameter": 2.24, "slope_cm-1_per_GPa": 3.0, "kinetic_energy_and_motion": "Y 50%, N 32%, Sc 19%"}, {"frequency_cm-1": 251, "symmetry": "Ag", "allowed_in": "Raman", "gruneisen_parameter": 1.4, "slope_cm-1_per_GPa": 2.0, "kinetic_energy_and_motion": "Y 99%"}, {"frequency_cm-1": 257, "symmetry": "Bg", "allowed_in": "Raman", "gruneisen_parameter": 1.66, "slope_cm-1_per_GPa": 2.5, "kinetic_energy_and_motion": "Y 95%"}, {"frequency_cm-1": 269, "symmetry": "Au", "allowed_in": "infrared", "gruneisen_parameter": 1.57, "slope_cm-1_per_GPa": 2.4, "kinetic_energy_and_motion": "Y 56%, Sc 38%"}, {"frequency_cm-1": 269, "symmetry": "Bu", "allowed_in": "infrared", "gruneisen_parameter": 1.87, "slope_cm-1_per_GPa": 2.9, "kinetic_energy_and_motion": "Y 56%, Sc 33%"}, {"frequency_cm-1": 320, "symmetry": "Bg", "allowed_in": "Raman", "gruneisen_parameter": 1.6, "slope_cm-1_per_GPa": 2.9, "kinetic_energy_and_motion": "N 93%"}, {"frequency_cm-1": 329, "symmetry": "Bu", "allowed_in": "infrared", "gruneisen_parameter": 1.06, "slope_cm-1_per_GPa": 2.0, "kinetic_energy_and_motion": "Y 76%, Sc 19%"}, {"frequency_cm-1": 341, "symmetry": "Ag", "allowed_in": "Raman", "gruneisen_parameter": 1.65, "slope_cm-1_per_GPa": 3.2, "kinetic_energy_and_motion": "N 98%"}, {"frequency_cm-1": 407, "symmetry": "Bu", "allowed_in": "infrared", "gruneisen_parameter": 1.54, "slope_cm-1_per_GPa": 3.6, "kinetic_energy_and_motion": "N 97%; stretches Y–N"}, {"frequency_cm-1": 407, "symmetry": "Bg", "allowed_in": "Raman", "gruneisen_parameter": 1.61, "slope_cm-1_per_GPa": 3.8, "kinetic_energy_and_motion": "N 100%; stretches Y–N"}, {"frequency_cm-1": 411, "symmetry": "Au", "allowed_in": "infrared", "gruneisen_parameter": 1.34, "slope_cm-1_per_GPa": 3.2, "kinetic_energy_and_motion": "N 93%; stretches Y–N"}, {"frequency_cm-1": 413, "symmetry": "Ag", "allowed_in": "Raman", "gruneisen_parameter": 1.62, "slope_cm-1_per_GPa": 3.8, "kinetic_energy_and_motion": "N 100%; stretches Y–N"}, {"frequency_cm-1": 418, "symmetry": "Bg", "allowed_in": "Raman", "gruneisen_parameter": 1.34, "slope_cm-1_per_GPa": 3.2, "kinetic_energy_and_motion": "N 100%; stretches Y–N"}, {"frequency_cm-1": 427, "symmetry": "Bu", "allowed_in": "infrared", "gruneisen_parameter": 1.09, "slope_cm-1_per_GPa": 2.7, "kinetic_energy_and_motion": "N 89%; stretches Y–N"}, {"frequency_cm-1": 430, "symmetry": "Bu", "allowed_in": "infrared", "gruneisen_parameter": 0.98, "slope_cm-1_per_GPa": 2.4, "kinetic_energy_and_motion": "N 90%; stretches Y–N"}, {"frequency_cm-1": 436, "symmetry": "Bg", "allowed_in": "Raman", "gruneisen_parameter": 1.26, "slope_cm-1_per_GPa": 3.1, "kinetic_energy_and_motion": "N 100%; stretches Y–N"}, {"frequency_cm-1": 482, "symmetry": "Ag", "allowed_in": "Raman", "gruneisen_parameter": 1.2, "slope_cm-1_per_GPa": 3.3, "kinetic_energy_and_motion": "N 100%"}, {"frequency_cm-1": 509, "symmetry": "Au", "allowed_in": "infrared", "gruneisen_parameter": 1.2, "slope_cm-1_per_GPa": 3.5, "kinetic_energy_and_motion": "N 98%; stretches Y–N"}, {"frequency_cm-1": 511, "symmetry": "Ag", "allowed_in": "Raman", "gruneisen_parameter": 1.19, "slope_cm-1_per_GPa": 3.5, "kinetic_energy_and_motion": "N 100%; stretches Y–N"}, {"frequency_cm-1": 514, "symmetry": "Au", "allowed_in": "infrared", "gruneisen_parameter": 1.21, "slope_cm-1_per_GPa": 3.6, "kinetic_energy_and_motion": "N 100%; stretches Y–N"}, {"frequency_cm-1": 586, "symmetry": "Ag", "allowed_in": "Raman", "gruneisen_parameter": 1.14, "slope_cm-1_per_GPa": 3.8, "kinetic_energy_and_motion": "N 100%; stretches Y–N"}], "bulk_modulus_GPa": 174, "percent_change_of_axes_for_1_percent_of_volume": {"a": 0.33, "b": 0.34, "c": 0.33}}, "structure": {"cell": {"a": 5.923, "b": 10.26, "c": 5.92, "beta": 109.47}, "sites": [["Y", "2a", 0, 0, 0], ["Y", "4g", 0, 0.335, 0], ["Y", "4h", 0, 0.1669, 0.5], ["Sc", "2d", 0, 0.5, 0.5], ["N", "4i", 0.2568, 0, 0.7452], ["N", "8j", 0.2443, 0.3375, 0.7455]], "relaxed_in": "r²SCAN", "starting_structure": "a calculated one from the Alexandria database"}, "ground_state": {"method": "r²SCAN", "program": "dft", "energy_above_hull_meV_per_atom": 35, "magnetic_order": "none"}, "notes_on_the_results": {"notes": ["A separate calculation of its harmonic spectrum, by frozen waves, found no imaginary mode at its own wavevectors.", "The remaining notes are on the crystal's structure and ground state.", "At its size, the gap in r²SCAN is typically 20 to 40% too narrow, by our tests, and can be under half the real one."]}, "run_times": {"this_property": ["r²SCAN relaxation in a fixed cell, 7 runs (12 atoms, 240 k-points): from 8 s (1 step) to 13 s (3 steps) on 16 vCPUs (AMD EPYC), summing to 74 s.", "r²SCAN DFPT Γ-point phonons with their ground state, 3 runs (12 atoms, 135 k-points): 24 to 31 s each on 16 vCPUs (AMD EPYC), summing to 83 s.", "Together these used 42 vCPU-minutes."]}}